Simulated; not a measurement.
{"material": "amorphous Ga₀.₉Zr₀.₁O₁.₅₅ on monolayer WS₂", "family": "amorphous insulators on monolayer channels", "design": {"channel": "WS2", "host": "Ga", "guest": "Zr", "share": 0.1, "nitrogen": 0}, "what": "one periodic stack of amorphous Ga₀.₉Zr₀.₁O₁.₅₅ and monolayer WS₂, with two interfaces", "formula": "Ga46W12Zr5H8O83S24", "method": "A stack is periodic, with one perfect trigonal prismatic sheet of 12 formula units between the two faces of a film of the insulator. The film was melted and quenched alone by the learned potential PET-MAD, with every mass set to 25 u, and four hydrogens on each face, which extra anions balance (two H₂O in an oxide). Restraints kept it within 21 Å, the anions apart, and each hydrogen on an anion near its face. That potential, with D3's dispersion, laid the sheet on the film and set the stack's height. Then r²SCAN+rVV10 relaxed its atoms for up to about eight steps at Γ, and r²SCAN at one other k-point lined up the sheet and the film's middle by the potentials at their atoms. The insulator's edges are medians over 6 cells of the glass alone, which PET-MAD quenched and r²SCAN relaxed. They are from PBE0 with 1/ε∞ of exact exchange, in one snapshot of PET-MAD's zero-point and 300 K vibrations. The sheet is cut from the 2H crystal, as r²SCAN+rVV10 relaxes that. Its edges are the free sheet's in HSE06, each moved as spin–orbit coupling moves r²SCAN's. The code is our DFT code, but for the crystal, the spin–orbit shifts and the glass's ε∞, which are VASP's.", "check_against_measurements": {"summary": "This method failed its check, against 20 barriers for holes by photoemission on MoS₂ and WS₂ of one or more layers. A change of insulator was 1.31 eV off (root mean square), where 0.5 was allowed and predicting no change gives 1.28. The values were 1.0 eV off, and the worst, one each of TiO₂ and ZnO, 2.5 eV. Three changes of channel on silica were 0.95 eV off, against 0.57. Six conduction edges by internal photoemission were from 0.4 eV too low to 1.4 eV too high. These figures are from before hydrogen was tethered to the anions in the melt. The channel's gap, which the barrier for electrons subtracts, is unchecked, as are the density, the permittivity and the bonds.", "properties": {}}, "caveats": ["The barriers rest on the dipoles of the film's faces, which the potential and the assumed amount of hydrogen set, and the standard errors leave that out. The potential feels no long-range field, and nothing keeps a film unpolarised. So a stack's barriers are for the film's middle, between faces whose own can differ by 2 eV. An insulator that is grown on a sheet may meet it quite differently, and its screening of the sheet's gap isn't included.", "A stack has a gap if r²SCAN gives it over 0.3 eV at its one k-point. The others are averaged in, and the mean is unsound if they are the majority.", "By our own rule, a cell is partly crystallised if its cations' strongest Bragg peak is over half a perfect crystal's. Glassy ones have 0.15 to 0.4 of it, and some lie between.", "The hybrid's gaps of these glasses can miss those of real films by about 2 eV either way. Silica's is 9.9 eV against a measured 8.9 (Afanas'ev and Stesmans, 2000).", "The quick quench leaves defects in some films, such as molecules of water, or silicon with under four anions."], "this_stack": {"electron_barrier_ev": -0.28, "hole_barrier_ev": 3.111, "r2scan_gap_at_one_k_point_ev": 1.713}, "mean_of_all_stacks": {"electron_barrier_ev": -0.029, "hole_barrier_ev": 2.863, "percent_with_a_gap": 100.0}, "partly_crystallised": false, "strongest_bragg_peak_of_the_cations": 0.208, "closest_pair_across_without_hydrogen": {"atoms": "S–O", "angstrom": 2.86}, "hydrogens_on_no_anion": 0, "oxygens_with_two_or_more_hydrogens": 0, "quench_ps": 14.7, "structure_from_learned_potential": {"lattice_angstrom": [[10.97, 0.0, 0.0], [-5.485, 9.5, 0.0], [0.0, 0.0, 25.053]], "sites_fractional": [["W", 0.1968, 0.6593, 0.061], ["S", 0.8635, 0.325, 0.9966], ["S", 0.8646, 0.3248, 0.1204], ["W", 0.363, 0.9934, 0.061], ["S", 0.0329, 0.661, 0.9984], ["S", 0.0285, 0.6578, 0.1228], ["W", 0.1965, 0.1591, 0.0603], ["S", 0.8633, 0.8251, 0.9976], ["S", 0.8617, 0.825, 0.1227], ["W", 0.3636, 0.4927, 0.0604], ["S", 0.0301, 0.1585, 0.9975], ["S", 0.0292, 0.1593, 0.1225], ["W", 0.53, 0.8255, 0.0606], ["S", 0.1971, 0.4933, 0.9983], ["S", 0.196, 0.4915, 0.1227], ["W", 0.5294, 0.3252, 0.0596], ["S", 0.1969, 0.9925, 0.9982], ["S", 0.1962, 0.9935, 0.1233], ["W", 0.6965, 0.6594, 0.0598], ["S", 0.3629, 0.3266, 0.9977], ["S", 0.3643, 0.3266, 0.1224], ["W", 0.863, 0.9917, 0.06], ["S", 0.5291, 0.6592, 0.9979], ["S", 0.5302, 0.659, 0.1227], ["W", 0.6962, 0.1585, 0.0595], ["S", 0.3632, 0.8268, 0.9991], ["S", 0.3637, 0.8262, 0.1233], ["W", 0.865, 0.4922, 0.0591], ["S", 0.5288, 0.1585, 0.9975], ["S", 0.5318, 0.1613, 0.1226], ["W", 0.0299, 0.8262, 0.0607], ["S", 0.6974, 0.4922, 0.9975], ["S", 0.6987, 0.4922, 0.1204], ["W", 0.0302, 0.3248, 0.0596], ["S", 0.6955, 0.991, 0.9976], ["S", 0.6968, 0.9932, 0.1224], ["O", 0.7843, 0.1648, 0.8074], ["O", 0.186, 0.0328, 0.7449], ["O", 0.0845, 0.4726, 0.6586], ["O", 0.2294, 0.0158, 0.5541], ["O", 0.2485, 0.4181, 0.3857], ["Ga", 0.1592, 0.735, 0.393], ["O", 0.0494, 0.9223, 0.6364], ["O", 0.7853, 0.4219, 0.3496], ["O", 0.3059, 0.6593, 0.7563], ["O", 0.535, 0.9868, 0.2503], ["Ga", 0.8397, 0.33, 0.5408], ["Ga", 0.628, 0.7446, 0.6092], ["Ga", 0.3651, 0.5992, 0.3589], ["Ga", 0.3838, 0.4342, 0.7623], ["Ga", 0.8632, 0.3422, 0.8275], ["Ga", 0.5185, 0.2507, 0.8202], ["O", 0.3412, 0.6594, 0.894], ["Ga", 0.8747, 0.4425, 0.4133], ["O", 0.7977, 0.3686, 0.2184], ["Ga", 0.3531, 0.0694, 0.7195], ["O", 0.3701, 0.0075, 0.3491], ["O", 0.8222, 0.6788, 0.8116], ["Ga", 0.636, 0.0695, 0.7653], ["O", 0.9992, 0.9116, 0.4461], ["O", 0.7326, 0.336, 0.6912], ["O", 0.3224, 0.7438, 0.3678], ["Ga", 0.8035, 0.1365, 0.3791], ["Ga", 0.1486, 0.929, 0.4892], ["Ga", 0.8507, 0.0798, 0.5765], ["O", 0.9777, 0.0476, 0.5416], ["Ga", 0.9403, 0.0339, 0.4675], ["Ga", 0.2259, 0.772, 0.7475], ["Ga", 0.5858, 0.3339, 0.4743], ["O", 0.9822, 0.1301, 0.6919], ["O", 0.2734, 0.0085, 0.2573], ["O", 0.6301, 0.8979, 0.7592], ["O", 0.2585, 0.1258, 0.4649], ["O", 0.5114, 0.6491, 0.4061], ["O", 0.7761, 0.1377, 0.519], ["Ga", 0.41, 0.8595, 0.6312], ["Ga", 0.1016, 0.3118, 0.6665], ["O", 0.4939, 0.8949, 0.4633], ["Ga", 0.1754, 0.979, 0.3243], ["Ga", 0.6878, 0.2001, 0.638], ["O", 0.4381, 0.2103, 0.6707], ["O", 0.6753, 0.0783, 0.6918], ["O", 0.0805, 0.2187, 0.4658], ["O", 0.9878, 0.7589, 0.5262], ["O", 0.0683, 0.7913, 0.3467], ["Ga", 0.3291, 0.7736, 0.5011], ["Ga", 0.784, 0.9923, 0.697], ["O", 0.043, 0.7203, 0.7302], ["O", 0.4398, 0.6506, 0.2899], ["Ga", 0.1075, 0.5698, 0.5914], ["O", 0.0699, 0.5565, 0.4174], ["O", 0.7012, 0.3607, 0.8452], ["O", 0.7712, 0.3706, 0.4763], ["Ga", 0.6006, 0.3941, 0.7001], ["O", 0.7531, 0.9332, 0.6226], ["O", 0.5152, 0.1531, 0.5001], ["Ga", 0.6273, 0.0817, 0.4747], ["O", 0.6966, 0.8194, 0.2556], ["O", 0.8463, 0.8713, 0.7225], ["O", 0.5849, 0.5418, 0.8895], ["O", 0.5506, 0.2717, 0.2855], ["Ga", 0.952, 0.7687, 0.5979], ["Ga", 0.2937, 0.267, 0.4153], ["O", 0.6334, 0.1251, 0.4016], ["O", 0.514, 0.0418, 0.603], ["Ga", 0.6939, 0.4394, 0.2443], ["O", 0.1729, 0.344, 0.2685], ["Ga", 0.5524, 0.8508, 0.2813], ["O", 0.546, 0.6148, 0.7476], ["O", 0.1774, 0.7423, 0.8202], ["O", 0.1874, 0.2869, 0.6053], ["O", 0.3016, 0.6051, 0.4795], ["Ga", 0.4576, 0.0778, 0.2825], ["Ga", 0.7419, 0.6943, 0.7498], ["O", 0.9478, 0.4849, 0.7756], ["O", 0.7885, 0.0012, 0.4288], ["O", 0.4836, 0.0974, 0.7764], ["O", 0.3249, 0.3858, 0.4843], ["O", 0.711, 0.7524, 0.4712], ["O", 0.5386, 0.472, 0.6443], ["O", 0.8149, 0.8101, 0.3551], ["O", 0.6086, 0.904, 0.3519], ["O", 0.7021, 0.3436, 0.5842], ["O", 0.0206, 0.4326, 0.8695], ["Zr", 0.2074, 0.202, 0.5323], ["O", 0.2253, 0.8307, 0.4586], ["O", 0.0357, 0.45, 0.5327], ["Ga", 0.3557, 0.316, 0.6405], ["Ga", 0.4212, 0.1163, 0.5648], ["Ga", 0.5975, 0.3669, 0.3498], ["O", 0.2069, 0.1565, 0.354], ["O", 0.851, 0.6114, 0.4182], ["Zr", 0.9265, 0.5229, 0.6956], ["O", 0.4042, 0.2297, 0.8749], ["Ga", 0.4856, 0.739, 0.7313], ["Ga", 0.8534, 0.9262, 0.2974], ["O", 0.7678, 0.5717, 0.708], ["Ga", 0.9864, 0.6651, 0.8074], ["Ga", 0.7369, 0.5409, 0.8664], ["O", 0.5851, 0.5055, 0.2174], ["O", 0.8643, 0.2375, 0.6092], ["Ga", 0.5848, 0.6164, 0.2692], ["Ga", 0.6843, 0.8145, 0.402], ["O", 0.3404, 0.8972, 0.6949], ["O", 0.6348, 0.5452, 0.3276], ["Ga", 0.842, 0.6518, 0.3459], ["O", 0.4946, 0.3322, 0.411], ["Zr", 0.4936, 0.5926, 0.4866], ["O", 0.5096, 0.6899, 0.5536], ["O", 0.981, 0.6188, 0.62], ["O", 0.9319, 0.3024, 0.4104], ["Ga", 0.0916, 0.1882, 0.3077], ["Ga", 0.4694, 0.9338, 0.3867], ["Ga", 0.0375, 0.983, 0.7009], ["O", 0.7518, 0.6751, 0.5966], ["O", 0.8929, 0.1101, 0.3205], ["O", 0.4101, 0.279, 0.5709], ["O", 0.0386, 0.0038, 0.2798], ["Ga", 0.6404, 0.4764, 0.5832], ["O", 0.8547, 0.6243, 0.2703], ["O", 0.5023, 0.3577, 0.7651], ["O", 0.2778, 0.7479, 0.5759], ["Zr", 0.1307, 0.4207, 0.4516], ["O", 0.9268, 0.6116, 0.8838], ["O", 0.6067, 0.4886, 0.5113], ["O", 0.2773, 0.4294, 0.8161], ["O", 0.2784, 0.3626, 0.7003], ["Ga", 0.8634, 0.7285, 0.4715], ["Zr", 0.2099, 0.5582, 0.8366], ["O", 0.4903, 0.7555, 0.6566], ["H", 0.1048, 0.3555, 0.2481], ["H", 0.945, 0.6374, 0.2597], ["H", 0.7534, 0.2692, 0.2257], ["H", 0.2413, 0.0395, 0.2272], ["H", 0.3136, 0.2129, 0.8628], ["H", 0.5091, 0.4458, 0.895], ["H", 0.9573, 0.5442, 0.8941], ["H", 0.352, 0.7419, 0.9118]]}, "structure_after_r2scan": {"lattice_angstrom": [[10.97, 0.0, 0.0], [-5.485, 9.5, 0.0], [0.0, 0.0, 25.053]], "sites_fractional": [["W", 0.2527, 0.6709, 0.0624], ["S", 0.919, 0.3371, 0.999], ["S", 0.9214, 0.3385, 0.1242], ["W", 0.4193, 0.0053, 0.0625], ["S", 0.0874, 0.6718, 0.9994], ["S", 0.0855, 0.6707, 0.1249], ["W", 0.2526, 0.1715, 0.0619], ["S", 0.9192, 0.8381, 0.9994], ["S", 0.9191, 0.8379, 0.1251], ["W", 0.4199, 0.5053, 0.0625], ["S", 0.0857, 0.1707, 0.9992], ["S", 0.0862, 0.1717, 0.1248], ["W", 0.5865, 0.8386, 0.0627], ["S", 0.2533, 0.5047, 0.9996], ["S", 0.2523, 0.504, 0.125], ["W", 0.5855, 0.3379, 0.0622], ["S", 0.2524, 0.0043, 0.9995], ["S", 0.2519, 0.0049, 0.1247], ["W", 0.7522, 0.6721, 0.0622], ["S", 0.4192, 0.3387, 0.9997], ["S", 0.4185, 0.3372, 0.1248], ["W", 0.9194, 0.0047, 0.0623], ["S", 0.5857, 0.6727, 0.9998], ["S", 0.5861, 0.6723, 0.1251], ["W", 0.7531, 0.1719, 0.0624], ["S", 0.4199, 0.8389, 0.0004], ["S", 0.4189, 0.8379, 0.1252], ["W", 0.9203, 0.5043, 0.0617], ["S", 0.5859, 0.1714, 0.9996], ["S", 0.5857, 0.1715, 0.125], ["W", 0.0855, 0.8375, 0.0622], ["S", 0.7522, 0.5045, 0.9996], ["S", 0.7544, 0.5057, 0.1237], ["W", 0.0863, 0.3378, 0.0617], ["S", 0.7527, 0.0049, 0.9998], ["S", 0.7536, 0.0057, 0.1253], ["O", 0.7755, 0.167, 0.8042], ["O", 0.172, 0.0302, 0.7435], ["O", 0.0675, 0.469, 0.6583], ["O", 0.2112, 0.0065, 0.5525], ["O", 0.2316, 0.4133, 0.3854], ["Ga", 0.1448, 0.7303, 0.391], ["O", 0.0333, 0.9211, 0.6352], ["O", 0.7604, 0.3853, 0.3508], ["O", 0.288, 0.6583, 0.7542], ["O", 0.5208, 0.9846, 0.2517], ["Ga", 0.8243, 0.3261, 0.5398], ["Ga", 0.612, 0.7403, 0.6088], ["Ga", 0.3481, 0.5921, 0.357], ["Ga", 0.3675, 0.4309, 0.7616], ["Ga", 0.8537, 0.3425, 0.8273], ["Ga", 0.5085, 0.2496, 0.8195], ["O", 0.3416, 0.6762, 0.8872], ["Ga", 0.8589, 0.4378, 0.4123], ["O", 0.7854, 0.3511, 0.2199], ["Ga", 0.3405, 0.069, 0.7188], ["O", 0.355, 0.0056, 0.3494], ["O", 0.8029, 0.6725, 0.8117], ["Ga", 0.6238, 0.069, 0.7641], ["O", 0.982, 0.9075, 0.4449], ["O", 0.7173, 0.335, 0.6906], ["O", 0.307, 0.7386, 0.3656], ["Ga", 0.786, 0.1379, 0.3788], ["Ga", 0.1327, 0.9244, 0.4868], ["Ga", 0.8343, 0.0754, 0.576], ["O", 0.9589, 0.0406, 0.5406], ["Ga", 0.9229, 0.0302, 0.4661], ["Ga", 0.2076, 0.771, 0.7462], ["Ga", 0.5714, 0.3305, 0.4737], ["O", 0.9669, 0.1268, 0.691], ["O", 0.2572, 0.0044, 0.2581], ["O", 0.615, 0.8961, 0.758], ["O", 0.2428, 0.1208, 0.4645], ["O", 0.4939, 0.6451, 0.4048], ["O", 0.7579, 0.1322, 0.519], ["Ga", 0.3946, 0.857, 0.6306], ["Ga", 0.0857, 0.3085, 0.6657], ["O", 0.4757, 0.8874, 0.4632], ["Ga", 0.1617, 0.981, 0.3245], ["Ga", 0.6738, 0.1995, 0.6375], ["O", 0.4238, 0.211, 0.6706], ["O", 0.6613, 0.0766, 0.6906], ["O", 0.065, 0.2141, 0.4662], ["O", 0.9702, 0.7527, 0.5241], ["O", 0.0546, 0.7936, 0.3471], ["Ga", 0.311, 0.7676, 0.5006], ["Ga", 0.769, 0.9891, 0.6964], ["O", 0.0245, 0.7199, 0.7287], ["O", 0.4291, 0.6438, 0.2889], ["Ga", 0.0912, 0.5656, 0.5911], ["O", 0.0547, 0.5512, 0.4145], ["O", 0.6911, 0.3602, 0.8439], ["O", 0.7582, 0.3731, 0.4766], ["Ga", 0.5842, 0.3925, 0.6995], ["O", 0.7365, 0.9291, 0.6221], ["O", 0.5012, 0.1501, 0.4998], ["Ga", 0.6091, 0.0735, 0.4747], ["O", 0.6834, 0.8177, 0.255], ["O", 0.8312, 0.8682, 0.7225], ["O", 0.567, 0.5272, 0.8915], ["O", 0.5314, 0.2701, 0.2845], ["Ga", 0.939, 0.7678, 0.596], ["Ga", 0.2815, 0.2652, 0.4157], ["O", 0.6138, 0.117, 0.4025], ["O", 0.4978, 0.039, 0.6025], ["Ga", 0.6877, 0.4301, 0.2439], ["O", 0.1653, 0.3521, 0.273], ["Ga", 0.535, 0.8439, 0.2799], ["O", 0.5291, 0.6127, 0.7467], ["O", 0.1606, 0.7435, 0.8184], ["O", 0.1707, 0.2855, 0.6038], ["O", 0.2851, 0.6001, 0.4792], ["Ga", 0.4424, 0.0765, 0.2824], ["Ga", 0.7247, 0.6911, 0.75], ["O", 0.9339, 0.4855, 0.7748], ["O", 0.7713, 0.998, 0.4276], ["O", 0.4716, 0.097, 0.7747], ["O", 0.3099, 0.3805, 0.4838], ["O", 0.6946, 0.7457, 0.4687], ["O", 0.5237, 0.4704, 0.6422], ["O", 0.8025, 0.8156, 0.3535], ["O", 0.5917, 0.8993, 0.3506], ["O", 0.6882, 0.3418, 0.5836], ["O", 0.011, 0.4363, 0.8688], ["Zr", 0.1887, 0.195, 0.532], ["O", 0.2079, 0.8239, 0.4572], ["O", 0.0202, 0.4465, 0.5322], ["Ga", 0.3407, 0.3145, 0.6388], ["Ga", 0.4028, 0.1095, 0.5634], ["Ga", 0.5862, 0.3648, 0.3492], ["O", 0.1918, 0.1555, 0.355], ["O", 0.8367, 0.6068, 0.4143], ["Zr", 0.9104, 0.5224, 0.6953], ["O", 0.3938, 0.2185, 0.8749], ["Ga", 0.4686, 0.7369, 0.7308], ["Ga", 0.8389, 0.933, 0.2959], ["O", 0.7503, 0.5698, 0.7073], ["Ga", 0.9698, 0.6642, 0.8074], ["Ga", 0.7235, 0.5372, 0.868], ["O", 0.5896, 0.5079, 0.2172], ["O", 0.8494, 0.2343, 0.6083], ["Ga", 0.578, 0.6138, 0.2685], ["Ga", 0.667, 0.8114, 0.4002], ["O", 0.3235, 0.8956, 0.6935], ["O", 0.631, 0.5468, 0.328], ["Ga", 0.837, 0.6654, 0.3443], ["O", 0.4814, 0.3316, 0.4105], ["Zr", 0.4772, 0.5883, 0.4854], ["O", 0.4971, 0.6878, 0.5522], ["O", 0.9658, 0.617, 0.6189], ["O", 0.9144, 0.2957, 0.4145], ["Ga", 0.0785, 0.1915, 0.3092], ["Ga", 0.4532, 0.9288, 0.3855], ["Ga", 0.0215, 0.9784, 0.7005], ["O", 0.739, 0.6745, 0.5956], ["O", 0.8785, 0.114, 0.3209], ["O", 0.3892, 0.2699, 0.5703], ["O", 0.0254, 0.0084, 0.2803], ["Ga", 0.6306, 0.4771, 0.5825], ["O", 0.8513, 0.611, 0.2731], ["O", 0.4875, 0.3562, 0.7651], ["O", 0.2619, 0.7429, 0.5756], ["Zr", 0.1138, 0.4159, 0.4514], ["O", 0.9143, 0.6143, 0.8843], ["O", 0.5897, 0.4838, 0.5112], ["O", 0.2592, 0.429, 0.8138], ["O", 0.2634, 0.3593, 0.6989], ["Ga", 0.8472, 0.7225, 0.4689], ["Zr", 0.1998, 0.5631, 0.836], ["O", 0.4741, 0.7526, 0.6559], ["H", 0.1093, 0.3583, 0.2446], ["H", 0.9434, 0.629, 0.2622], ["H", 0.7434, 0.2542, 0.2311], ["H", 0.2272, 0.0383, 0.2281], ["H", 0.2951, 0.1704, 0.8657], ["H", 0.4925, 0.43, 0.8964], ["H", 0.9477, 0.5507, 0.8962], ["H", 0.3711, 0.7521, 0.9123]]}, "definitions": "The barrier for holes is the channel's valence edge less the insulator's, and that for electrons is the insulator's conduction edge less the channel's. By our own rule, the glass's valence edge passes over one filled level for every 20 anions, which in oxides usually puts it 0.2 to 0.7 eV under the highest, and with nitrogen can put it further. Its conduction edge passes over up to as many empty levels that are spread over fewer than ten atoms.", "run_times": ["r²SCAN and HSE06 on the channel in our DFT code, 2 runs (3 to 12 atoms): 22 to 28 s each on 16 vCPUs (AMD EPYC, Intel Xeon).", "melt, quench and vibrations of the glass with PET-MAD, 6 runs (120 atoms): 2,066 to 2,532 s each on 4 vCPUs (AMD EPYC).", "r²SCAN relaxation of the glass in our DFT code, 6 runs (120 atoms): 149 to 357 s each on 16 vCPUs (AMD EPYC, Intel Xeon).", "levels of the glass in our DFT code, once with HSE06 and twice with dielectric-dependent PBE0, 6 runs (120 atoms): 392 to 522 s each on 16 vCPUs (AMD EPYC).", "melt and quench of the film with PET-MAD, 16 runs (142 atoms): 2,165 to 2,818 s each on 4 vCPUs (AMD EPYC).", "relaxation of the sheet on the film with PET-MAD and D3, 16 runs (178 atoms): 409 to 990 s each on 4 vCPUs (AMD EPYC).", "r²SCAN+rVV10 relaxation of the stack in our DFT code, 16 runs (178 atoms): 64 to 151 s each on 16 vCPUs (AMD EPYC, Intel Xeon)."]}